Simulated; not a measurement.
{"formula": "BeP2", "space_group": "C2/c", "property": "Seebeck coefficient against doping and temperature", "of": {"carriers": "holes"}, "method": {"name": "Boltzmann equation at a constant relaxation time, on r²SCAN's bands with spin–orbit coupling", "program": "The DFT code and BoltzTraP2 26.3.1", "known_error": "In our only tests with gaps over 1 eV in r²SCAN, on three oxides and TiCoSb, whose gaps reach 2.2 eV, it fell short of all 14 measured coefficients, typically by a third."}, "notes": ["BoltzTraP2 interpolated the bands from 476 k-points that symmetry leaves distinct, and misses further points near the edges by about 3 meV.", "Each mass is that of one parabolic band with as many holes and the same conductivity or Seebeck coefficient. Those are of the holes alone, and count the undoped crystal's own among them.", "The values without an axis are for grains of all orientations side by side. In so low a symmetry the axes are the conductivity's principal ones, which are found anew at each doping and temperature.", "While one sign of carrier conducts, the coefficient depends on how the relaxation time changes with energy, and not on its length. The second set of values has scattering in proportion to the density of states, which in doped crystals missed measurements by more, nearly always falling short, and sometimes had the wrong sign.", "Doping only moves the Fermi level in the static crystal's bands, which is crude at 10²¹ per cm³. Phonon drag and polarons are left out, and whether the crystal can be so doped or so heated isn't calculated."], "caution": "Some of these results are doubtful; see the notes after them.", "structure": {"cell": {"a": 10.04, "b": 10.04, "c": 7.923, "beta": 108.42}, "sites": [["Be", "8f", 0.0835, 0.1865, 0.0766], ["Be", "8f", 0.1703, 0.4394, 0.4268], ["P", "4e", 0, 0.0669, 0.25], ["P", "4e", 0, 0.5578, 0.25], ["P", "8f", 0.0807, 0.312, 0.5796], ["P", "8f", 0.166, 0.064, 0.9159], ["P", "8f", 0.2463, 0.3122, 0.2531]], "relaxed_in": "r²SCAN", "starting_structure": "a calculated one from the Materials Project"}, "values": {"net_doping_per_cm3": [1e+18, 1e+19, 1e+20, 1e+21], "seebeck_coefficient_microvolt_per_K": {"300 K": [476, 283, 122, 43], "600 K": [589, 392, 210, 81], "900 K": [592, 459, 269, 112]}, "seebeck_coefficient_with_scattering_by_density_of_states_microvolt_per_K": {"300 K": [388, 204, 66, 20], "600 K": [503, 308, 134, 40], "900 K": [534, 373, 188, 59]}, "seebeck_coefficient_by_axis_microvolt_per_K": {"best conducting": {"300 K": [481, 288, 125, 43], "600 K": [592, 396, 212, 80], "900 K": [599, 460, 270, 112]}, "second": {"300 K": [481, 288, 124, 43], "600 K": [593, 396, 212, 81], "900 K": [599, 461, 271, 113]}, "third": {"300 K": [465, 273, 115, 44], "600 K": [581, 385, 204, 82], "900 K": [575, 453, 264, 111]}}, "conductivity_over_relaxation_time_1e18_per_ohm_m_s": {"300 K": [0.069, 0.68, 6.2, 48], "600 K": [0.06, 0.6, 5.7, 47], "900 K": [0.059, 0.54, 5.2, 45]}, "conductivity_over_relaxation_time_by_axis_1e18_per_ohm_m_s": {"best conducting": {"300 K": [0.07, 0.7, 6.6, 52], "600 K": [0.064, 0.63, 6.1, 51], "900 K": [0.063, 0.58, 5.6, 48]}, "second": {"300 K": [0.07, 0.69, 6.6, 52], "600 K": [0.063, 0.63, 6.1, 51], "900 K": [0.063, 0.58, 5.6, 48]}, "third": {"300 K": [0.066, 0.64, 5.5, 40], "600 K": [0.053, 0.53, 4.9, 39], "900 K": [0.051, 0.46, 4.5, 37]}}, "undoped_seebeck_coefficient_microvolt_per_K": {"600 K": 55, "900 K": 45}, "undoped_seebeck_coefficient_with_scattering_by_density_of_states_microvolt_per_K": {"600 K": 344, "900 K": 211}, "undoped_seebeck_coefficient_by_axis_microvolt_per_K": {"best conducting": {"600 K": -13, "900 K": 38}, "second": {"600 K": 111, "900 K": 83}, "third": {"600 K": 68, "900 K": 10}}, "undoped_conductivity_over_relaxation_time_1e18_per_ohm_m_s": {"600 K": 0.0004, "900 K": 0.023}, "undoped_conductivity_over_relaxation_time_by_axis_1e18_per_ohm_m_s": {"best conducting": {"600 K": 0.00041, "900 K": 0.023}, "second": {"600 K": 0.00041, "900 K": 0.023}, "third": {"600 K": 0.00039, "900 K": 0.021}}, "undoped_carriers_of_each_sign_per_cm3": {"600 K": 3600000000000000.0, "900 K": 2.2e+17}, "fermi_level_below_the_valence_band_top_eV": {"300 K": [-0.07, 0.0, 0.09, 0.3], "600 K": [-0.21, -0.09, 0.05, 0.28], "900 K": [-0.37, -0.2, -0.01, 0.26]}, "conductivity_mass_in_electron_masses": {"300 K": [0.41, 0.42, 0.45, 0.59], "600 K": [0.47, 0.47, 0.49, 0.6], "900 K": [0.52, 0.52, 0.54, 0.63]}, "seebeck_mass_in_electron_masses": {"300 K": [0.87, 0.89, 0.99, 1.4], "600 K": [1.0, 1.1, 1.1, 1.4], "900 K": [1.2, 1.2, 1.2, 1.4]}, "highest_power_factor_over_relaxation_time_1e10_W_per_m_K2_s": {"300 K": 9.8, "600 K": 33, "900 K": 58}, "doping_at_that_power_factor_per_cm3": {"300 K": 5e+20, "600 K": 6e+20, "900 K": 7e+20}, "seebeck_coefficient_at_that_power_factor_microvolt_per_K": {"300 K": 62, "600 K": 108, "900 K": 135}, "with_a_coefficient_of_at_least_100_microvolt_per_K": {"highest_power_factor_over_relaxation_time_1e10_W_per_m_K2_s": {"300 K": 9.3}, "doping_at_that_power_factor_per_cm3": {"300 K": 2e+20}, "seebeck_coefficient_at_that_power_factor_microvolt_per_K": {"300 K": 101}}, "gap_of_these_bands_eV": 1.04}, "ground_state": {"method": "r²SCAN", "program": "dft", "energy_above_hull_meV_per_atom": 0, "magnetic_order": "none"}, "notes_on_the_results": {"notes": ["The undoped crystal's own electrons and holes change the coefficient by 10 μV/K or more up to 10¹⁸ per cm³ at 900 K, and the second set's often at heavier doping and lower temperature too. Those values hang on the gap, and on giving electrons and holes the same relaxation time. r²SCAN usually makes a gap too narrow. HSE06 gives these bands a gap of 1.53 eV.", "The bands have a gap of 1.04 eV, against a gap of 1.06 eV without spin–orbit coupling.", "Within 0.3 eV of their top, the valence bands have maxima at Γ (one valley) and at Γ (one valley, 0.03 eV lower).", "The undoped values hang on the gap, and the coefficient above all on the assumption that electrons and holes have the same relaxation time. At 600 K they hold only for a perfect crystal, since a real one's defects can outnumber so few carriers. At 300 K the gap is too wide for the sums to give them.", "The highest power factor is sought among the dopings of 10¹⁷ to 10²¹ per cm³ that give the coefficient the carriers' own sign, and leave the Fermi level within 0.5 eV of the gap. At 300 K its coefficient is under 100 μV/K in size, so the carriers' own conduction of heat would leave a poor thermoelectric.", "The remaining notes are on the crystal's structure and ground state.", "At its size, the gap in r²SCAN is typically 20 to 40% too narrow, by our tests, and can be under half the real one."]}, "run_times": {"this_property": ["r²SCAN+SOC single point with band energies, 4 runs (24 atoms, 32 k-points): from 35 s (bands at 22 k-points) to 9.4 min (bands at 260 k-points) on 16 vCPUs, summing to 20 min.", "BoltzTraP2, band interpolation and Boltzmann transport (24 atoms, 12 bands, 476 irreducible k-points): 13 s on 4 vCPUs (Intel Xeon).", "BoltzTraP2, band interpolation and search for valleys (24 atoms, 12 bands, 476 irreducible k-points): 11 s on 4 vCPUs (Intel Xeon).", "Together these used 5.2 vCPU-hours."]}}